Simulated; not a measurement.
{"formula": "Hf4MoIn3", "space_group": "P4/mmm", "property": "optical response and colour of a metal", "method": {"name": "r²SCAN", "program": "dft", "known_error": "In our tests on 21 metals, its reflectance near 633 nm missed the measured one by 4 percentage points in the median, but by 19 to 28 in copper, TiN and AuAl₂, and in an earlier test by 38 in VN."}, "notes": ["The spectrum is that of independent particles, without local fields or spin–orbit coupling. The free electrons' damping isn't calculated, but taken as 0.1 eV. The transitions between bands are smeared by 0.1 eV, and their lifetimes, which would smooth peaks and dips, are left out.", "A reflectance is a flat surface's at normal incidence, and the colour is that of its mirror reflection in daylight. They and ε are means over polarisations. The film is free-standing and has that mean ε, and the sunlight is AM1.5G. The sphere is far smaller than the wavelength, and a value for a range is a mean over photon energy. The dip is the lowest clear local minimum from 390 to 750 nm, and its place is only rough.", "The lowest plasmon is taken as the first energy at which ε₁ rises through zero with an ε₂ under 2, or under 5 if that zero is sharp. The strongest peak of energy loss can lie far higher. Over 8 eV ε₁ often grazes zero, so the plasmon can be many eV wide, and another zero could have counted. Its energy hasn't been tested against measurement."], "values": {"unscreened_plasma_energy_of_free_electrons_eV": 3.44, "least_unscreened_plasma_energy_over_polarisations_eV": 1.44, "polarisation_of_plasmon_and_onset": "across c", "lowest_plasmon_eV": 13.96, "interband_onset_eV": null, "reflectance_percent": {"450 nm": 51, "550 nm": 54, "633 nm": 56, "650 nm": 56}, "permittivity_at_633_nm": {"ε1": 4.3, "ε2": 26}, "dip_in_reflectance": {"wavelength_nm": 470, "reflectance_percent": 51}, "interband_ε2": {"0.5 eV": 41, "0.75 eV": 31, "1 eV": 34, "1.25 eV": 28, "1.5 eV": 28, "2 eV": 26, "3 eV": 20, "5 eV": 9.6}, "colour_CIELAB": {"L*": 78, "a*": 2, "b*": 2, "C*": 3}, "sunlight_absorbed_by_an_opaque_piece_percent": 44, "daylight_through_a_10_nm_film_percent": 20, "width_of_hyperbolic_range_eV": 0.0, "absorption_of_a_small_sphere_in_water_um2_per_um3": {"400 to 700 nm": 11, "700 to 1350 nm": 4.1}, "mean_interband_ε2_from_800_to_2500_nm": 31}, "structure": {"cell": {"a": 3.341, "c": 14.958}, "sites": [["Hf", "2g", 0, 0, 0.1013], ["Hf", "2g", 0, 0, 0.3643], ["Mo", "1c", 0.5, 0.5, 0], ["In", "1d", 0.5, 0.5, 0.5], ["In", "2h", 0.5, 0.5, 0.2341]], "relaxed_in": "r²SCAN", "starting_structure": "a calculated one from the Alexandria database"}, "ground_state": {"method": "r²SCAN", "program": "dft", "energy_above_hull_meV_per_atom": 58, "magnetic_order": "none"}, "notes_on_the_results": {"notes": ["The free electrons' plasma energy is 3.44 eV (4.1 across c and 1.4 along c). The plasmon is given for light polarised across c, where the crystal conducts best. That polarisation's ε₁ first rises through zero at 0.70 eV, but with an ε₂ of 31 that is too damped to count as a plasmon. The lowest zero that is sharp, or has little loss, is the plasmon at 13.96 eV.", "For light polarised across c, the ε₂ of the transitions between bands is already over 1 at 0.3 eV, the lowest energy that is looked at, so no onset is given. A clear window, in which it stays under 1 just above the plasmon, is looked for only where the plasmon lies under 5 eV.", "At 633 nm, depending on the polarisation, it reflects 58% across c and 51% along c, a contrast of 7 points.", "The absorption of a small sphere of it in water has no strong, clear peak between 0.5 and 5 eV, but rises to 56 μm² per μm³ by 5 eV. The sphere's plasmon needs ε₁ near −3.5 and a small ε₂.", "From 2.92 eV to 3.45 eV, ε₁ is negative for one polarisation and positive for another, and that is the widest of several such stretches. But to count as hyperbolic it has to be larger in size than ε₂ in both, and no such range is 0.05 eV wide. Within that stretch it comes nearest at 3.33 eV, where ε is −1.7 + 18i across c and 2.1 + 20i along c."]}, "run_times": {"this_property": ["r²SCAN single point with independent-particle optics (8 atoms, 324 k-points, 162-point k-mesh for the optics, 153 bands, k·p interpolation between the k-points): 1.8 min on 4 vCPUs (Intel Xeon)."]}}